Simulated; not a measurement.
{"formula": "Rh2FeAl", "space_group": "P4/mmm", "property": "plasma frequency and Fermi velocity", "method": {"name": "r²SCAN", "program": "The DFT code and BoltzTraP2 26.3.1", "known_error": "In our tests on 28 metals, its plasma frequencies missed the measured ones by 13% in the median and were mostly too high, most of all in the magnets Fe and FeSn, at 1.7 and 2.6 times the measured."}, "notes": ["BoltzTraP2 interpolated the bands from 2992 irreducible k-points. The sums over the Fermi surface are at 300 K, without spin–orbit coupling. The plasma frequency is Drude's, unscreened. All electrons are taken to have one mean free path λ, which isn't calculated. Correlations that make electrons heavier are left out.", "These are the figures of the magnetic order that is given, and can change much with that order.", "The remaining notes are on the crystal's structure and ground state.", "r²SCAN puts the magnetic metals Cr, Fe and Co too low in energy beside many of their compounds, so one that has been made can seem unstable, most of all where that element is among its competing phases.", "r²SCAN can give a metal moments that are too large, or that the real one lacks, and can choose the wrong order."], "structure": {"cell": {"a": 4.226, "c": 2.963}, "sites": [["Rh", "2e", 0, 0.5, 0.5], ["Fe", "1a", 0, 0, 0], ["Al", "1c", 0.5, 0.5, 0]], "relaxed_in": "r²SCAN", "starting_structure": "a calculated one from the Open Quantum Materials Database"}, "values": {"plasma_frequency_eV": 2.54, "rms_fermi_velocity_1e5_m_per_s": 3.53, "resistivity_times_mean_free_path_1e-16_ohm_m2": 29.4, "lowest_plasma_frequency_eV": 1.85, "highest_plasma_frequency_eV": 2.83, "resistivity_times_mean_free_path_along_best_axis_1e-16_ohm_m2": 24.6, "resistivity_times_mean_free_path_along_worst_axis_1e-16_ohm_m2": 47.8}, "ground_state": {"method": "r²SCAN", "program": "dft", "energy_above_hull_meV_per_atom": 6, "magnetic_order": "antiferromagnetic"}, "notes_on_the_results": {"notes": ["The plasma frequency is 2.83 eV in the ab plane and 1.85 along c, with a root mean square of 2.54. On their own k-mesh, these sums have 0.26 states per eV and atom at the Fermi level.", "The resistivity times λ is 24.6 × 10⁻¹⁶ Ω m² in the ab plane and 47.8 along c, with a harmonic mean of 29.4.", "The remaining notes are on the crystal's structure and ground state.", "The crystal lies 6 meV per atom above another structure of this formula, one from the Materials Project in space group Fm-3m."]}, "run_times": {"this_property": ["r²SCAN single point with band energies, 14 runs (8 atoms, 810 k-points, spin-polarised): from 10 s (bands at 84 k-points) to 20 s (bands at 598 k-points) on 16 vCPUs (AMD EPYC), summing to 3.9 min.", "BoltzTraP2, band interpolation and Boltzmann transport, 5 runs (8 atoms, 14 bands): from 8 s (84 irreducible k-points) to 88 s (2,992 irreducible k-points) on 4 vCPUs (AMD EPYC), summing to 2.2 min.", "Together these used 71 vCPU-minutes."]}}